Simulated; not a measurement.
{"formula": "CsLi6NbO6", "space_group": "R-3m", "property": "relaxed structure and formation energy", "method": {"name": "r²SCAN", "program": "dft", "known_error": "On oxides and halides in our tests, it missed measured formation enthalpies by 0.07 eV per atom and volumes by 1% on average. Its competing phases and elements may have used any of our builds. Put on one zero, their energies agreed within 0.13 meV per atom in nine of ten, but about one magnetic run in fifty ended in another state."}, "notes": ["A learned potential took the relaxation's first steps, and DFT finished it. No distortion of lower symmetry was looked for, except any that an order of spins or orbitals brings, so the crystal may be unstable against one.", "The hull is built from a list of measured and predicted phases of these elements, in the same method. Most of those were relaxed by a learned potential and then loosely by DFT, which in a few left the potential's cell as it was.", "In our tests the cohesive energies of 22 transition metals missed by 0.4 eV per atom on average, and a compound carries its elements' errors in proportion.", "The formation energy is relative to bcc Cs, bcc Li, bcc Nb and O₂ molecules.", "Our list of phases has no other structure of this formula, so none was compared.", "In a wide-gap oxide of Ti, V, Nb, Ta, Mo or W, the gap in r²SCAN is typically 0 to 15% below the measured edge of absorption, by our tests."], "structure": {"cell": {"a": 8.328, "c": 7.351}, "sites": [["Cs", "3a", 0, 0, 0], ["Li", "18g", 0.3414, 0, 0.5], ["Nb", "3b", 0, 0, 0.5], ["O", "18h", 0.1177, 0.8823, 0.6499]], "relaxed_in": "r²SCAN", "before_relaxation": {"source": "a calculated one, made by putting other elements into a structure from the Materials Project or the Crystallography Open Database and relaxing it with the learned potential PET-OMat", "space_group": "R-3m", "cell": {"a": 8.434, "c": 7.413}, "sites": [["Cs", "3a", 0, 0, 0], ["Li", "18g", 0.3406, 0, 0.5], ["Nb", "3b", 0, 0, 0.5], ["O", "18h", 0.1182, 0.8818, 0.6504]]}}, "values": {"formation_energy_eV_per_atom": -2.288, "energy_above_hull_meV_per_atom": 24, "cohesive_energy_eV_per_atom": 4.69, "band_gap_eV": 4.15, "gap_is_direct": false, "least_direct_gap_eV": 4.35, "density_g_per_cm3": 4.1, "volume_Å3_per_atom": 10.51, "magnetic_order": "none", "dimensions_of_bonding": 3, "is_polar": false, "nearest_neighbours_Å": {"Li–O": 1.95, "Nb–O": 2.02, "Cs–Li": 3.0}, "neighbours": {"Cs": "12 Li at 3.00 Å and 12 O (6 at 3.08 and 6 at 3.11 Å) [distorted CsO₁₂ icosahedron]", "Li": "4 O (2 at 1.95 and 2 at 2.02 Å), 5 Li (2 at 2.45, 1 at 2.64 and 2 at 2.84 Å), 1 Nb at 2.84 Å and 2 Cs at 3.00 Å", "Nb": "6 O at 2.02 Å [NbO₆ octahedron, angles 87 to 93°]", "O": "4 Li (2 at 1.95 and 2 at 2.02 Å), 1 Nb at 2.02 Å and 2 Cs at 3.08 and 3.11 Å"}, "shortest_distances_of_other_pairs_Å": {"Cs–Nb": 3.68}, "lowest_mixture_of_other_formulas": [{"formula": "CsLi4NbO5", "space_group": "P-1", "share_of_atoms": 0.786, "formation_energy_eV_per_atom": -2.403, "structure_is_by_analogy": true}, {"formula": "Li2O", "space_group": "Fm-3m", "share_of_atoms": 0.214, "formation_energy_eV_per_atom": -1.982, "structure_is_from": "the Materials Project"}], "energy_above_that_mixture_meV_per_atom": 24}, "notes_on_the_results": {"notes": ["Through its 4 O, Li shares edges with 3 Li and 1 Nb, and corners with 6 Li (Li–O–Li 93 to 136°) and 2 Nb. Through its 6 O, Nb shares edges with 6 Li, and corners with 12 Li. That count leaves out Cs.", "No moments survive from a start with parallel spins.", "The band gap is indirect, from Γ to the zone-boundary point k = (0.5, 0.5, 0). The least direct gap lies at Γ. Here k is in the reciprocal axes of the conventional cell."]}, "run_times": {"relaxation_and_ground_state": ["The learned potential PET-MAD, first guess at the structure, which DFT may not use (14 atoms): 11 s on 4 vCPUs (Intel Xeon).", "r²SCAN single point, 2 runs (14 atoms): 8 s (7×7×7 k-mesh) and 10 s (80 k-points, spin-polarised) on 4 vCPUs.", "r²SCAN relaxation (14 atoms, 80 k-points, 5 steps): 10 s on 4 vCPUs (Intel Xeon 6975P-C).", "r²SCAN single point with band energies, 2 runs (14 atoms, 80 k-points): 4 s (bands at 19 k-points) and 25 s (bands at 65 k-points) on 4 vCPUs.", "Together these used 4.5 vCPU-minutes."]}}